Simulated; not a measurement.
{"material": "A free film of tetragonal (P4₂/nmc) Hf0.5Zr0.5O2 with (101) faces, 4 layers of cations thick, at its crystal's own lattice, bare", "series": ["A free film of tetragonal (P4₂/nmc) Hf0.5Zr0.5O2 with (101) faces, at its crystal's own lattice, bare. What changes is the thickness.", "A free film of a compound in the phase tetragonal (P4₂/nmc) with (101) faces, 4 layers of cations thick, at its crystal's own lattice, bare. What changes is the compound.", "A free film of Hf0.5Zr0.5O2 with faces that come from the fluorite cube's {111}, 4 layers of cations thick, at its crystal's own lattice, bare. What changes is the phase and its face."], "method": "Plane-wave PAW DFT in VASP 6.6.1, with static nuclei and a 600 eV cutoff, on a neutral periodic film of Hf8Zr8O32 with 14 Å of vacuum and a dipole correction. It was cut from the crystal's r²SCAN+rVV10 structure (indexed on a cell of 3.580, 3.580 and 5.181 Å at 90.0°, 90.0° and 90.0°), with a face of 7.159 × 7.243 Å at 60.4°. Hf and Zr fill alternate planes, which cross the film. Energies are on a 1×2 k-mesh that is shifted off Γ. Levels are on a 2×2 one with Γ, which can miss a band's edge, and so are HSE06's energies, as differences from r²SCAN+rVV10's. One-shot HSE06 is HSE06's energy and levels on r²SCAN+rVV10's orbitals, without self-consistency. There is no vibrational energy, substrate or electrode. The learned potential PET-MAD, with an electrostatic term of ours, relaxed 502 arrangements of a face on 1 cut between the layers of cations, with the inside held, and then 14 whole films. It also relaxed 3 starts made from the forms that like films take at another thickness or strain, in a smaller cell or in a like compound, or from its own with Hf and Zr exchanged. With steps from PET-MAD, r²SCAN+rVV10 relaxed 3 structures, and this is the lowest that keeps the phase. The others ended +0.00 and +0.00 eV from it. No larger cell was searched, and no other phase unless this film or a like one fell into it. Every atom was free, with no symmetry. The other functionals' values are single points on that structure and on its crystal's. By our own marks, a film keeps its phase if at most a twentieth of its middle layers' bonds break, as few are new, and as vectors they lie within 0.3 Å of the crystal's on average, and keep 40% of the differences between their lengths. A bond that moves by over 1.2 Å counts as broken.", "known_errors": ["r²SCAN+rVV10's bare surface energies, as means over Wulff shapes, against 17 measured on oxides, nearly all by calorimetry on powders: 28% off on average (our mark is 25%), and 7 are too large in size; the changes between them are 79% off (mark 50%), and 37 of 49 go the right way. This missed our marks. The measurements disagree too: monoclinic ZrO2 has 3.45 J/m² by its heat of solution (Radha et al., 2009), and 1.93 by that of adsorbing water (Drazin and Castro, 2015).", "r²SCAN+rVV10's shifts of the outer atoms, against 18 from diffraction on TiO2, Al2O3, MgO and ZnO: 64% off on average (our mark is 40%), and 12 are too large in size; 16 of 18 have the right sign. This missed our marks.", "The crystals' ionisation energies in HSE06, one-shot or self-consistent, against 9 from photoemission on oxides and GaN: 7% off on average (our mark is 10%), and 3 are too large in size; the changes between them are 71% off (mark 50%), and 24 of 27 go the right way. This missed our marks.", "A search with twice the effort, from another seed, found a lower form, by over 0.02 J/m², in 0 of 40 bare films that keep their phase. The largest gain was 0.00 J/m², or 0% of their mean surface energy.", "The records give the forms so found, but a film with no such start may have missed as much.", "In PBEsol, Quantum ESPRESSO's energies for each area differ from VASP's by 1.1% on average, in 82 of our bare films.", "On average over the 306 of our bare Hf0.5Zr0.5O2 films that had both, one-shot HSE06 differs from self-consistent HSE06 by 0.2% in the energy for each area, +0.05 eV (+0.6%) in the ionisation energy and +0.13 eV (+2.4%) in the gap."], "thickness_at_the_crystal's_density_nm": 1.18, "r²SCAN+rVV10_phase": "Of the 96 bonds that its middle has as cut, it has broken 0, and it has made 0 new. As vectors they lie 0.07 Å from the crystal's, and have 83% of the differences between their lengths. The coordination there is 7.1. So it keeps its phase.", "energies": {"about": "The film's energy over that of its crystal, for the area of its two faces, so it's their mean.", "surface_energy_J_per_m2": {"r²SCAN+rVV10": 1.503, "r²SCAN": 1.273, "PBEsol": 1.214, "LDA": 1.441, "one-shot HSE06": 1.178, "HSE06": 1.175, "spread_as_percent_of_the_main_value": 22}, "the_compound's_usual_phase": "monoclinic (P2₁/c)", "the_film's_energy_over_that_phase's_crystal_meV_per_cation": {"r²SCAN+rVV10": 623.7, "r²SCAN": 561.9, "PBEsol": 533.6, "LDA": 591.4, "one-shot HSE06": 540.1, "HSE06": 538.2}, "its_own_crystal's_part_of_that_meV_per_cation": {"r²SCAN+rVV10": 94.9, "r²SCAN": 114.1, "PBEsol": 106.6, "LDA": 84.7, "one-shot HSE06": 125.9, "HSE06": 124.8}}, "r²SCAN+rVV10_stress": {"about": "The film's stress beyond its crystal's, as the mean of its two faces. It's positive where a face would shrink, and x is along the cell's first axis.", "surface_stress_N_per_m": {"xx": 5.74, "yy": 4.93, "xy": -0.08}}, "levels_eV": {"the_top's_vacuum_over_the_bottom's": {"r²SCAN+rVV10": -0.03, "r²SCAN": -0.03, "PBEsol": -0.02, "LDA": -0.01, "HSE06": -0.01}, "about_the_edges": "Against the vacuum beside each face. The film's own edges are its last filled and first empty levels, wherever in the film they lie. The crystal's edges are those of the bulk, placed by the mean potential at the middle layers' cations, so they leave out surface states and confinement.", "the_film's_own_edges": {"r²SCAN+rVV10": {"top": {"ionisation_energy": 7.13, "electron_affinity": 2.74}, "bottom": {"ionisation_energy": 7.15, "electron_affinity": 2.76}, "gap": 4.39}, "one-shot HSE06": {"top": {"ionisation_energy": 7.87, "electron_affinity": 2.23}, "bottom": {"ionisation_energy": 7.9, "electron_affinity": 2.25}, "gap": 5.64}, "HSE06": {"top": {"ionisation_energy": 7.82, "electron_affinity": 2.3}, "bottom": {"ionisation_energy": 7.83, "electron_affinity": 2.3}, "gap": 5.53}}, "the_crystal's_edges": {"r²SCAN+rVV10": {"top": {"ionisation_energy": 7.64, "electron_affinity": 2.81}, "bottom": {"ionisation_energy": 7.66, "electron_affinity": 2.84}, "gap": 4.82}, "one-shot HSE06": {"top": {"ionisation_energy": 8.34, "electron_affinity": 2.3}, "bottom": {"ionisation_energy": 8.36, "electron_affinity": 2.33}, "gap": 6.03}, "HSE06": {"top": {"ionisation_energy": 8.3, "electron_affinity": 2.37}, "bottom": {"ionisation_energy": 8.31, "electron_affinity": 2.37}, "gap": 5.94}}}, "r²SCAN+rVV10_structure": {"about": "Coordinations are Hoppe's effective ones, with their weighted bond lengths. An anion's charge is Bader's, with its hydrogens'. A face's anions are those down to 1.2 Å under its outer layer of cations.", "space_group_within_0.05_A": "Pm", "its_cut_leaves_two_like_faces": true, "the_crystal": {"coordination": 6.7, "bond_A": 2.15, "bader_charge_e": 2.68, "anions": ["8 O on 4 cations at 2.22 Å, -1.34 e"]}, "layers_of_cations_from_the_top": {"coordination": [6.1, 7.1, 7.1, 6.1], "bond_A": [2.159, 2.159, 2.158, 2.159], "bader_charge_e": [2.67, 2.69, 2.69, 2.67]}, "spacings_between_them_A": [2.886, 2.934, 2.89], "their_changes_from_the_crystal's_percent": [-2.0, -0.4, -1.9], "each_face's_anions_and_any_foreign_ones_inside": {"top": ["4 O on 3 cations at 2.23 Å, -1.34 e", "4 O on 4 cations at 2.20 Å, -1.33 e"], "bottom": ["4 O on 3 cations at 2.23 Å, -1.34 e", "4 O on 4 cations at 2.20 Å, -1.34 e"]}, "cell_A": [[7.159, 0.0, 0.0], [3.58, 6.297, 0.0], [0.0, 0.0, 24.4]], "fractional_positions": {"O": "0.7846 0.9321 0.7141; 0.2852 0.9319 0.7140; 0.8053 0.3882 0.7065; 0.3050 0.3883 0.7065; 0.4450 0.6074 0.6526; 0.9448 0.6078 0.6525; 0.9761 0.0477 0.6430; 0.4763 0.0479 0.6430; 0.1165 0.2662 0.5954; 0.6168 0.2662 0.5954; 0.1428 0.7122 0.5860; 0.6426 0.7123 0.5860; 0.7820 0.9341 0.5356; 0.2819 0.9343 0.5356; 0.3114 0.3757 0.5245; 0.8116 0.3757 0.5244; 0.4514 0.5952 0.4749; 0.9515 0.5953 0.4749; 0.9781 0.0417 0.4649; 0.4782 0.0417 0.4649; 0.1172 0.2635 0.4141; 0.6172 0.2636 0.4141; 0.6465 0.7048 0.4044; 0.1467 0.7048 0.4044; 0.7867 0.9243 0.3568; 0.2867 0.9244 0.3568; 0.3145 0.3687 0.3470; 0.8146 0.3687 0.3469; 0.4530 0.5918 0.2934; 0.9530 0.5918 0.2934; 0.9801 0.0374 0.2859; 0.4802 0.0374 0.2859", "Zr": "0.1326 0.2338 0.6812; 0.6327 0.2336 0.6812; 0.9653 0.5672 0.5613; 0.4654 0.5671 0.5613; 0.8004 0.8973 0.4413; 0.3004 0.8974 0.4413; 0.1374 0.2228 0.3231; 0.6374 0.2227 0.3231", "Hf": "0.6234 0.7492 0.6755; 0.1237 0.7488 0.6755; 0.9608 0.0764 0.5588; 0.4608 0.0764 0.5587; 0.2965 0.4049 0.4384; 0.7965 0.4049 0.4384; 0.6301 0.7376 0.3196; 0.1301 0.7376 0.3196"}}, "run_times": ["a crystal's r²SCAN+rVV10 relaxation in VASP, with steps from PET-MAD, 2 runs (12 atoms): 246 to 255 s each on 16 vCPUs (AMD EPYC).", "a search of the faces with the learned potential PET-MAD, 2 runs (48 atoms): 320 to 543 s each on 16 vCPUs (Intel Xeon).", "a film's r²SCAN+rVV10 relaxation in VASP, with steps from PET-MAD, 3 runs (48 atoms): 757 to 1,663 s each on 16 vCPUs (AMD EPYC, Intel Xeon).", "relaxations with the learned potential PET-MAD (48 atoms): 48 s on 8 vCPUs (AMD EPYC).", "a film's single points in VASP, in r²SCAN+rVV10, r²SCAN, PBEsol and the LDA, with Bader's charges by critic2 (48 atoms): 665 s on 16 vCPUs (AMD EPYC).", "a film's one-shot HSE06 single point in VASP, after one in r²SCAN+rVV10 (48 atoms): 666 s on 16 vCPUs (AMD EPYC).", "a film's HSE06 single point in VASP, after one in r²SCAN+rVV10 (48 atoms): 4,709 s on 32 vCPUs (AMD EPYC).", "a crystal's single points in VASP, in r²SCAN+rVV10, r²SCAN, PBEsol and the LDA, with Bader's charges by critic2 (12 atoms): 261 s on 8 vCPUs (AMD EPYC).", "a crystal's one-shot HSE06 single point in VASP, after one in r²SCAN+rVV10, 3 runs (12 atoms): 203 to 313 s each on 8 vCPUs (AMD EPYC).", "a crystal's HSE06 single point in VASP, after one in r²SCAN+rVV10, 3 runs (12 atoms): 929 to 1,879 s each on 32 vCPUs (AMD EPYC).", "a crystal's single points in VASP, in r²SCAN+rVV10, r²SCAN, PBEsol and the LDA, with Bader's charges by critic2, 2 runs (12 atoms): 192 to 322 s each on 16 vCPUs (AMD EPYC)."]}